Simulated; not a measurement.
{"formula": "AgMg2InS4", "space_group": "I-42m", "property": "point defect", "of": {"defect": "Mg on Ag's site"}, "method": {"name": "r²SCAN supercell at one k-point, searched from several starting structures in PBEsol, corrected for its size, and set against HSE06's band edges", "program": "VASP 6.6.1, with our DFT code for the band edges and the permittivity, and pydefect 0.10.1 for the correction", "known_error": "This sort of defect wasn't checked systematically, but donors' levels deeper than 0.1 eV were 0.4 eV from measured ones on average, and anion vacancies' 0.6 eV; formation energies were 0.5 eV off for Schottky and Frenkel pairs, nearly all in halides, and a like calculation of neutral oxygen vacancies was 0.8 eV off."}, "notes": ["Charges from +1 to −1 were calculated, in a supercell of 48 atoms whose images lie 10.8 Å apart. There, at one mean-value k-point, away from Γ, VASP relaxed eleven defect structures with PBEsol, and then, with r²SCAN, the best at each charge that the defect held. A relaxation stops, often at its first step in the second functional, once it is predicted to gain under 4 meV more in the first or 8 meV in the second, and that gain is counted. One that runs out of steps may have up to 50 meV left. The size correction (after Kumagai and Oba) uses a static permittivity of 7.4 to 7.6 by axis.", "The remaining notes are on the crystal's structure and ground state.", "r²SCAN puts Cu's and Ag's filled d levels too high, so such a compound's gap is typically 0.6 to 1.1 eV too narrow, and can close."], "caution": "Some of these results are doubtful; see the notes after them.", "values": {"host_band_gap_eV": 2.82, "stable_charges": [1, 0], "further_charges_may_be_stable": true, "transition_levels": [{"charges": "+1/0", "above_valence_band_eV": null, "below_conduction_band_eV": null}], "formation_energy_with_fermi_level_at_valence_band_top_eV": {"+1": -1.32, "0": null, "-1": 4.81}, "formation_energy_with_fermi_level_in_mid_gap_eV": 0.09, "growth_for_these_energies": {"favours_the_defect": "most", "chemical_potentials_from_elements_at_0_K_eV": {"Mg": -2.71, "Ag": 0.0}, "in_equilibrium_with": ["the phases into which the crystal would decompose, in its place", "elemental Ag", "solid AgInS₂ from the Materials Project", "solid MgIn₂S₄ from the Materials Project"]}, "opposite_growth": {"chemical_potentials_from_elements_at_0_K_eV": {"Mg": -3.32, "Ag": -0.17}, "in_equilibrium_with": ["the phases into which the crystal would decompose, in its place", "solid MgS from the Materials Project", "solid AgS₂ (structure by analogy)", "solid Ag₂S from the Materials Project"], "adds_to_formation_energy_eV": 0.44}, "unpaired_electrons": {"+1": 0, "0": 1}}, "structure": {"cell": {"a": 5.797, "c": 11.238}, "sites": [["Ag", "2a", 0, 0, 0], ["Mg", "4d", 0, 0.5, 0.25], ["In", "2b", 0, 0, 0.5], ["S", "8i", 0.2429, 0.2429, 0.3698]], "relaxed_in": "r²SCAN", "starting_structure": "a calculated one from the Alexandria database"}, "ground_state": {"method": "r²SCAN", "program": "our DFT code", "energy_above_hull_meV_per_atom": 15, "magnetic_order": "none"}, "notes_on_the_results": {"notes": ["Aligned by the mean electrostatic potential, HSE06's valence-band top lies 0.49 eV below r²SCAN's, and its conduction-band bottom 0.12 eV above r²SCAN's, whose gap is 2.21 eV with the supercell's settings. Unless it is said below, a deep level stays put while those edges move, so its depth changes by that edge's shift.", "It isn't known whether the defect can turn negative.", "At a charge of +1, it has 4 S at 2.47 Å, where Ag had 4 S at 2.57 Å. At a charge of 0 the defect has the localised electron. 40% of its orbital is on one In, with 47% in all on four S nearby. The In's 4 bonds to S, of 2.46 to 2.53 Å, lengthen by between 0.17 and 0.19 Å.", "At a charge of −1 it or the atoms near it can rearrange, but the best such structure that was found misses being stable by 0.65 eV where it comes nearest: it has 4 S at 2.43 to 2.60 Å, where Ag had 4 S at 2.57 Å, and lies 0.4 Å off the site, and one In atom has moved 0.9 Å towards the defect's site.", "These energies put the crystal 15 meV per atom above its competing phases of other formulas, which is within the functional's error, so it is taken as level with them, which narrows the chemical potentials' range or fixes them.", "The following capture's numbers are only for information, and aren't settled, since the energy of one of its two charges isn't. At a charge of 0 the defect can capture a hole from the valence-band top, which frees 2.67 eV. The atoms then move, by 3.1 amu^½ Å in mass-weighted distance, and give 0.73 eV to phonons, so the emission peaks at 1.93 eV. Of that relaxation, 0.12 eV is the correction for the cell's size, mostly for the ions' polarisation beyond it. The motion and its forces are only those within the cell. By the forces that set off that motion, the phonons' mean energy is 32 meV, and so the Huang–Rhys factor is 23. That makes the band 0.36 eV wide at half its height in the cold, and 0.49 eV at 300 K. The two states' parabolas cross 1.3 eV up, which is the classical barrier to capture without light. Any error in HSE06's gap passes into these energies.", "At a charge of −1 the extra electrons spread widely from each of the search's usual starting structures that settled in PBEsol, whose conduction band lies too low. So four distorted starting structures were relaxed again at a k-point where that band lies 0.51 eV higher. The lowest structure that kept those electrons localised was relaxed in r²SCAN at the usual k-point, and kept them there too.", "At a charge of 0 the electron is loosely trapped. In our tests such ones came out up to 1.1 eV deeper than in HSE06, so that charge's energy and levels aren't settled.", "These numbers aren't settled, and are only for information. With the Fermi level at the valence-band top, the formation energy came out at 1.35 eV at a charge of 0. A localised carrier's energy is from an orbital of the distorted cell without it, and moves with its band edge from r²SCAN to HSE06. Counted from the valence-band top, the runs put the level (+1/0) at 2.67 eV.", "With the Fermi level less than 1.32 eV above the valence-band top its energy is below zero, so it would form until it had pushed the Fermi level back.", "Only the nearest neighbours are listed, so longer bonds may be left out. HSE06 often makes so wide a gap too narrow, by a few tenths of an eV or, in the widest, by over 2 eV, so levels may lie further from one edge or both than is given, and one just inside the true gap may be missed. The edges' error also passes into the formation energies of charged states, and of those with a shallow or localised carrier."]}, "run_times": {"this_property": ["Our DFT code, r²SCAN single point (8 atoms, 75 k-points): 7 s on 4 vCPUs (AMD EPYC).", "Our DFT code, HSE06 single point (8 atoms, 75 k-points): 27 s on 16 vCPUs (AMD EPYC).", "Our DFT code, r²SCAN single point with band energies (8 atoms, 5×5×5 k-mesh, bands at 4 k-points): 8 s on 4 vCPUs (AMD EPYC).", "Our DFT code, r²SCAN DFPT Γ-point phonons, permittivity and Born charges with their ground state (8 atoms, 75 k-points, further k-points of its own for the field's response): 19 s on 16 vCPUs (AMD EPYC).", "pydefect, finite-size charge corrections, 14 runs: 2 to 3 s each on 4 vCPUs (AMD EPYC), summing to 32 s.", "Its runs, timed or not, include those on the perfect crystal, and any on an element, but not those behind its hull of competing phases."]}}